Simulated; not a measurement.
{"formula": "Ba2Co(PO4)2", "space_group": "P2_1/c", "property": "lattice thermal conductivity", "of": {"temperature_K": 600}, "method": {"name": "the phonons' Boltzmann equation with three-phonon, four-phonon and isotope scattering but none by spins, and wave-like tunnelling between branches, on forces from r²SCAN+U", "program": "The DFT code, phono3py 4.13 and FourPhonon 1.3, with our own scripts for the force constants", "known_error": "In our tests near 300 K, some in PBEsol, crystals that were too anharmonic for this method or had imaginary modes came out at 0.3 to 4 times the measured value."}, "notes": ["The forces are those of the antiferromagnetic state that was calculated, at 0 K. Heat that the spins carry is left out, and so is their scattering of phonons. That scattering would lower the lattice's part, above all where the spins are disordered. In our test at 300 K, MnF₂, MnO and MnTe, and NiO and Fe₂O₃ with a U, came out at 0.7 to 1.4 times their measured conductivities, but Cr₂O₃ at 3.4 times.", "An element's sites are numbered in the order in which the structure lists them.", "Wavevectors q are in the reciprocal axes of the conventional cell.", "The remaining notes are on the crystal's structure and ground state.", "In our tests on oxides, the gap in r²SCAN with a U missed measured ones by 0.5 eV on average, and was about as often too wide as too narrow.", "r²SCAN+U can choose the wrong magnetic order, or give one to a crystal that really has none."], "caution": "Some of these results are doubtful; see the notes after them.", "values": {"conductivity_W_per_m_K": null}, "structure": {"cell": {"a": 5.304, "b": 8.902, "c": 16.972, "beta": 107.28}, "sites": [["Ba", "4e", 0.0254, 0.1559, 0.2697], ["Ba", "4e", 0.1877, 0.7024, 0.9808], ["Co", "4e", 0.4062, 0.0139, 0.1354], ["P", "4e", 0.1861, 0.0918, 0.9229], ["P", "4e", 0.4187, 0.1106, 0.666], ["O", "4e", 0.1028, 0.6373, 0.6242], ["O", "4e", 0.2229, 0.0963, 0.0151], ["O", "4e", 0.2405, 0.5643, 0.391], ["O", "4e", 0.2452, 0.0307, 0.5879], ["O", "4e", 0.2896, 0.6133, 0.8332], ["O", "4e", 0.3122, 0.2275, 0.1688], ["O", "4e", 0.375, 0.202, 0.8987], ["O", "4e", 0.3913, 0.0266, 0.743]], "relaxed_in": "r²SCAN+U (U = 2.3 eV on Co)", "starting_structure": "a measured one from the Crystallography Open Database"}, "ground_state": {"method": "r²SCAN+U", "program": "dft", "energy_above_hull_meV_per_atom": 11, "magnetic_order": "antiferromagnetic"}, "notes_on_the_results": {"notes": ["The conductivity isn't settled, since at 600 K the calculated widths of its phonons are on average 22.4% of their frequencies, counting none as over 100%, and we trust this perturbation theory only up to 8%. Without four-phonon scattering, whose calculated rates are unsure once they are so high, the mean width would be 10.2%. The fitted force constants give no imaginary phonon.", "The solution itself came to 0.70 W/(m K), as a mean over directions. That and the figures below may be far off, and count as no values. In our tests, crystals that were too anharmonic mostly came out at 0.4 to 0.9 times their measured conductivities, but CuI at 4 times. The force constants were fitted to the forces in 36 randomly displaced supercells, with Born charges found by perturbation theory with PBEsol+U, on the crystal as relaxed in that, with a U of 3.32 eV on Co.", "By direction, the solution came to 0.71 W/(m K) along a, 0.61 along b and 0.76 along c.", "The heat capacity is 2.49 MJ/(m³ K). In displacements as large as classical thermal motion's, the cubic forces are 19% of the harmonic ones. The strongest bonds set that figure, which says little of a loosely held atom. Over all the modes, most of which carry little heat, the phonons' widths are on average 22.4% of their frequencies, and would be 10.2% without four-phonon scattering. Four-phonon collisions make 45% of the scattering of those that carry the heat.", "Half of the heat is carried by phonons below 70 cm⁻¹, and nine tenths below 558, in a spectrum that reaches 1159 and whose widest gap runs from 601 to 932. Half is carried by free paths of over 0.24 nm, in modes that hold 3.6% of the heat capacity. Half is carried by phonons that are faster than 1.3 km/s, and half by those that live longer than 0.24 ps. These medians follow whichever modes still carry the heat, so more scattering can raise them.", "By frequency, in steps of 100 cm⁻¹ from zero, the shares of the heat are 61, 12, 11, 1, 4, 6, 0, 0, 0 and 1%, with 4% above 1000. By branch, counted from the lowest at each wavevector, the first 6 carry 4, 22, 4, 3, 5 and 3%, and the other 150 together 60%.", "These are the 8 modes with the largest shares of the heat on this mesh of 63 wavevectors, each with its number of equivalent wavevectors, its frequency, speed and lifetime, and their joint share: branch 2 at q = (1/7, 0, −1/3), ×2, 26 cm⁻¹, 2.5 km/s, 4.1 ps, 11.6%; branch 2 at q = (1/7, 0, 0), ×2, 25 cm⁻¹, 2.5 km/s, 2.2 ps, 6.0%; branch 5 at q = (1/7, 0, 0), ×2, 44 cm⁻¹, 3.9 km/s, 0.48 ps, 3.2%; branch 2 at q = (0, 0, 1/3), ×2, 19 cm⁻¹, 2.5 km/s, 1.2 ps, 2.4%; branch 3 at q = (0, 1/3, 0), ×2, 32 cm⁻¹, 1.9 km/s, 0.49 ps, 1.3%; branch 1 at q = (1/7, 0, 0), ×2, 19 cm⁻¹, 2.5 km/s, 0.37 ps, 1.0%; branch 13 at q = (0, 1/3, 0), ×2, 61 cm⁻¹, 1.9 km/s, 0.35 ps, 0.9%; branch 15 at q = (1/7, 0, 1/3), ×2, 71 cm⁻¹, 2.7 km/s, 0.41 ps, 0.9%. The modes nearest Γ also stand for the longer waves that the mesh misses, so their shares, and those of the lowest frequencies, depend on the mesh. The four-phonon rates are sampled at random, so the lifetime and share of a mode that is scattered mostly that way can be far off.", "It would be 13% higher without four-phonon scattering, the same with one isotope of each element, and the same by relaxation times, which treat every collision as resisting the flow. Tunnelling between modes gives 91% of it, or 0.63 W/(m K), which is left out of the shares of the heat above. In grains of 100 nm, whose walls scatter every phonon, it is 0.70 W/(m K), or 100% as much. That includes 0.63 W/(m K) of tunnelling, which was calculated again with the walls' scattering added to the modes' widths. Of the heat in those grains, tunnelling aside, half is carried below 71 cm⁻¹ and nine tenths below 562, and the lowest three branches carry 29%. With tunnelling, the conductivity within such a grain is 0.71 W/(m K) along a, 0.61 along b and 0.76 along c. Tunnelling isn't calculated again for the mean values without four-phonon scattering and with one isotope of each element, but is held at 0.63 W/(m K).", "By the fitted force constants, the lowest optical mode at Γ is 14 cm⁻¹, with 64% of its kinetic energy on O (18% on O8 and 17% on O4), 23% on Ba (16% on Ba2) and 11% on P; and the lowest mode of the waves that double the cell, at q = (0, 0, 1/2), is 23 cm⁻¹, with 59% of its kinetic energy on O (13% on O8 and 11% on O2), 19% on Ba (12% on Ba2) and 15% on P. Under 40 cm⁻¹ the fit can be off by tens of cm⁻¹, and can hide a weak instability. A mode can be low because its atoms are heavy, so these shares needn't show which atom is held most loosely.", "At 600 K its phonons are strongly damped. Heat then also shifts their frequencies, which is left out, and can change the value by a third or more. The widths and the four-phonon share may be too high, and the conductivity too low, since the crystal has stiff bonds, with phonons up to 1159 cm⁻¹, and where such bonds swing, as in a molecular ion, this method can overstate four-phonon scattering.", "Its harmonic spectrum, by frozen waves, leaves it unsettled whether any mode is imaginary. The lowest came out at 5i cm⁻¹ at Γ."]}, "run_times": {"this_property": ["Drawing of randomly displaced supercells: 16 s on 4 vCPUs (AMD EPYC).", "r²SCAN+U single point, 12 runs (spin-polarised): from 9.7 min (520 atoms, 1 k-point) to 28 min (416 atoms, 2 k-points) on 32 vCPUs (Intel Xeon), summing to 3.7 h.", "r²SCAN+U single point, 22 runs (spin-polarised): from 4.9 min (312 atoms, 1 k-point) to 52 min (416 atoms, 1 k-point) on 16 vCPUs, summing to 5.8 h.", "r²SCAN+U single point, 6 runs (spin-polarised): from 9 s (312 atoms, 1 k-point) to 49 s (520 atoms, 1 k-point) on one H100 GPU, summing to 2.4 min.", "PBEsol+U single point, 3 runs (104 atoms, spin-polarised): from 29 s (9 k-points) to 85 s (36 k-points) on 16 vCPUs (AMD EPYC), summing to 2.4 min.", "PBEsol+U search for the lowest filling of the orbitals (104 atoms, 4 k-points, spin-polarised, light settings): 19 min on 16 vCPUs (AMD EPYC).", "PBEsol+U relaxation (104 atoms, 9 k-points, spin-polarised, 6 steps): 59 s on 16 vCPUs (AMD EPYC).", "PBEsol+U single point with band energies, 2 runs (104 atoms, 36 k-points, spin-polarised): 2.7 min (bands at 26 k-points) and 3.8 min (bands at 42 k-points) on 16 vCPUs (AMD EPYC).", "PBEsol+U DFPT permittivity and Born charges with their ground state (104 atoms, 9 k-points, spin-polarised): 90 min on 32 vCPUs (Intel Xeon).", "phono3py and FourPhonon, phonon Boltzmann transport with three-phonon scattering and randomly sampled four-phonon processes, after a fit of force constants to given forces (52 atoms, 63 three-phonon q-points): 28 min on 16 vCPUs (AMD EPYC).", "Together these used 275 vCPU-hours and 2.4 min of an H100."]}}